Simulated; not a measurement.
{"film": "amorphous In–Ga–Zn oxide (In:Ga:Zn = 3:1:1)", "defect": "an oxygen vacancy", "method": "Plane-wave PAW DFT in VASP 6.6.1, with the potentials In_d, Ga_d_GW, Zn, O and H, at 450 eV, in a periodic amorphous cell of about 72 metal atoms, made self-consistent at the one k-point (¼, ¼, ¼). Each run begins with a rough one in PBEsol, which in a charged cell gives a BRMIX warning, as it starts from neutral atoms. Every run is a single point at a structure that r²SCAN relaxed in our DFT code, in a cell that a learned potential had quenched. A defect's structure is a minimum from a search about one site. It needn't be the lowest there, nor its charge the stable one. The cell has one defect for about 100 O, and a uniform background cancels any charge. Its O are matched to the perfect film's by the least movement, which also names any vacant site, and a distance from the defect is from the nearest of that site and its H. r²SCAN and LAK are meta-GGAs, and HSE06 is a screened hybrid. A quadrupole coupling, as NMR sees it, is C_Q = eQV_zz/h, where V_zz is the largest principal value in size of the electric field gradient at the nucleus, with the atoms at rest and no spin. η is that tensor's asymmetry, from 0 to 1, and near 1 the sign of C_Q means little. Q is 2.85783 for ²H, −25.58 for ¹⁷O, 772 for ¹¹⁵In, 107 for ⁷¹Ga and 122 for ⁶⁷Zn, in mb (Pyykkö, Mol. Phys. 116, 1328, 2018), the last good to 8%. The cores are frozen, so their polarisation is left out. The atoms described are any H, any hydroxyl's O, the nearest metal to any H on metal and, where electrons are trapped, the nearby metal or pair of metals whose spheres gain most s electrons in r²SCAN. Beside an H, those must also match the metals that hold the electrons in our DFT code. If that leaves no O or no metal, the most changed one is added, which is that within 4 Å whose 1s level the defect moves most, up or down. In, Ga and Zn count as bonded to O within 2.65, 2.35 and 2.5 Å, and to H within 2.45, 2.2 and 2.25, and H to O within 1.3.", "film's_making": "The film is modelled by 8 cubic, periodic and stoichiometric cells of 168 atoms, with no surface and no hydrogen of their own. A learned potential cooled each from a melt, at 10 K/ps from 1,900 to 700 K, at no pressure. r²SCAN relaxed the cells to zero pressure, though a cube keeps a shear stress of about 1 GPa, and aged them: it put a vacancy (neutral, and +2) or a proton at each O, or a hydride beside each metal atom, relaxed, undid that and relaxed again, and kept any form that was over 0.04 eV lower with no O–O or metal–metal bond. A wider search can still find lower ones. A sputtered or ALD film isn't made so, and its structure may differ.", "known_errors": "Against PySCF's r²SCAN with all electrons in 11 small molecules, the gradients at In, Ga and Zn were on average 10 to 12% too small with the usual potentials, and 2 to 4% with semicore ones, which free the next s and p shells. With either they were about 4% too small at O, and 3% too large at H. In four cells of amorphous InGaZnO₄, semicore potentials raised In's by 10%, Ga's by 9% and Zn's by 4%. No value here is corrected for that. In five defects' cells with the usual potentials, a cutoff of 600 eV or four k-points moved an element's in r²SCAN by under 1% on average. No larger cell was tried, and no second code has repeated a film.", "lab_check": "Against seven measured couplings of Zn, Ga and O in crystalline oxides and hydroxides, r²SCAN's median miss was 20%, which misses our bar of 15%, LAK's 20% and HSE06's 18%. r²SCAN's were 20 to 26% too small at three Ga, 43% at the one Zn, and up to 17% too large at three O. With semicore potentials, which we tried afterwards, its median miss was 18%. We found none at In or H, or in a film.", "series": "Quadrupole couplings: oxygen vacancies in amorphous In–Ga–Zn oxide (In:Ga:Zn = 3:1:1)", "cell": {"name": "cell 7, site 124", "atoms_with_no_defect": "In42 Ga14 Zn14 O98", "side_Å": 12.91, "film's_density_g/cm³": 6.27}, "charge": "+2", "metals_about_the_vacant_site_in_the_perfect_film": "In2Zn2", "atoms_within_4_Å_of_the_defect_or_described_below,_by_their_numbers_in_this_cell,_xyz_in_Å": "the vacant site: 0.00 0.00 0.00; O 94: 1.03 1.07 0.83; In 28: -0.69 -0.06 1.84; In 30: 1.10 1.40 -1.24; O 72: -2.09 -0.93 0.46; Zn 56: 1.19 -2.27 0.13; O 121: 0.44 -1.87 1.85; O 133: 0.01 0.37 -2.76; O 119: 0.06 -2.50 -1.43; O 89: -1.47 2.29 1.08; Zn 66: -2.61 -0.14 -1.33; Zn 68: 2.81 0.13 1.33; O 127: 3.02 -1.43 0.08; In 12: -1.89 -2.85 -0.52; O 70: -0.22 2.96 -1.79; O 124: 2.68 0.29 -2.24; In 23: 0.36 2.87 2.03; O 140: -2.70 1.72 -1.55; O 107: 0.42 1.28 3.38; Zn 67: -1.43 1.71 -3.11; Ga 49: 1.37 -0.53 -3.56; O 92: -2.62 -1.76 -2.29", "about_this_form": ["The film doesn't go back once this defect is undone, so its changes include a lasting rearrangement."], "nuclei": [{"nucleus": "¹⁷O of atom 94", "is": "the most changed O within 4 Å", "neighbours_(and_how_many_O_each_metal_has)": "Zn at 2.07 Å (4 O), In at 2.10 Å (5 O), In at 2.27 Å (4 O), In at 2.29 Å (6 O)", "from_the_defect_Å": 1.7, "in_the_perfect_film": "In at 2.07 Å (4 O), Zn at 2.08 Å (4 O), In at 2.16 Å (6 O), In at 2.21 Å (6 O)", "moved_from_there_Å": 1.15, "in_the_perfect_film_in_r²SCAN": {"C_Q_MHz": -3.19, "η": 0.27}, "C_Q_MHz": {"r²SCAN": 1.46, "LAK": 1.4, "HSE06": 1.59}, "η": {"r²SCAN": 0.68, "LAK": 0.83, "HSE06": 0.56}}, {"nucleus": "¹¹⁵In of atom 23", "is": "the most changed metal within 4 Å", "neighbours": "O at 2.02, 2.08, 2.14 and 2.27 Å; nearest metal In at 3.11 Å", "from_the_defect_Å": 3.53, "in_the_perfect_film": "O at 2.02, 2.07, 2.12 and 2.12 Å; nearest metal In at 3.31 Å", "moved_from_there_Å": 0.02, "in_the_perfect_film_in_r²SCAN": {"C_Q_MHz": -254, "η": 0.57}, "C_Q_MHz": {"r²SCAN": -346, "LAK": -340, "HSE06": -372}, "η": {"r²SCAN": 0.96, "LAK": 0.97, "HSE06": 0.93}}], "other_atoms_within_4_Å": {"columns": "the atom (and its neighbours), its distance from the defect in Å, C_Q in MHz in the perfect film in r²SCAN, the same here in r²SCAN, LAK and HSE06, and η here in r²SCAN", "rows": ["In 28 (6 O, was 5 O) 1.97 -252 178 175 189 0.23", "In 30 (5 O, was 6 O) 2.17 -57 107 104 114 0.76", "O 72 (In2Zn2) 2.33 2.89 -3.07 -2.87 -3.28 0.57", "Zn 56 (4 O) 2.57 -19.5 27.7 28.2 28.1 0.36", "O 121 (InGaZn) 2.67 5.17 5.84 5.50 6.06 0.59", "O 133 (InGaZn) 2.78 -4.54 4.42 4.11 4.62 0.90", "O 119 (In2GaZn, was InGaZn) 2.88 4.27 4.43 4.11 4.63 0.27", "O 89 (In4, was In3) 2.93 4.67 3.75 3.55 3.92 0.58", "Zn 66 (4 O) 2.93 22.7 -29.4 -29.7 -30.9 0.48", "Zn 68 (4 O) 3.11 19.5 -10.2 -10.4 -10.6 0.61", "O 127 (InGaZn2) 3.34 -2.48 -1.99 -1.91 -2.05 0.36", "In 12 (5 O) 3.46 309 287 285 300 0.41", "O 70 (In2Zn2) 3.46 -2.47 -2.16 -1.97 -2.30 0.83", "O 124 (In2Ga2) 3.50 1.69 1.81 -1.62 1.98 0.91", "O 140 (InGaZn2) 3.56 -2.82 2.87 2.69 3.04 0.26", "O 107 (In4) 3.64 3.11 -2.80 -2.65 -2.94 0.60", "Zn 67 (5 O) 3.82 -16.9 13.8 14.3 13.8 0.93", "Ga 49 (4 O, was 5 O) 3.85 -28.7 -30.1 -30.4 -31.5 0.77", "O 92 (In3Zn) 3.90 1.44 3.22 2.95 3.44 0.39"]}, "run_times": ["r²SCAN ground state, with core levels and field gradients, in VASP, 2 runs (167 to 168 atoms): 625 to 978 s each on 16 vCPUs (AMD EPYC, Intel Xeon).", "LAK ground state, with core levels and field gradients, in VASP (167 atoms): 1,058 s on 16 vCPUs (Intel Xeon).", "HSE06 ground state, with core levels and field gradients, in VASP (167 atoms): 2,820 s on 16 vCPUs (Intel Xeon)."]}